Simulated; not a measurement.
{"formula": "Cs3TlHg2Br8", "space_group": "P-3m1", "property": "refractive index and optical absorption", "method": {"name": "r²SCAN+rVV10 by independent particles, moved to HSE06's gap, without excitons, local fields, phonons or spin–orbit coupling", "program": "dft", "known_error": "In our tests on 54 crystals with direct gaps over 1.2 eV, it missed the refractive index measured below the gap by 3% on average, while Abbe numbers were about a quarter too high, and absorption near the edge was often only half the measured."}, "notes": ["The onsets share the error of HSE06's gap. In our tests on 150 semiconductors to which it gave 1 to 4 eV, HSE06 missed the measured gap by 0.3 eV on average, and was up to about 1 eV too narrow in ionic ones.", "In our tests on five halides of Tl or Pb, HSE06's gap with the coupling was 0.4 to 1.0 eV narrower than the measured one.", "The remaining notes are on the crystal's structure and ground state.", "Without spin–orbit coupling, the gap in r²SCAN+rVV10 of a halide of Tl or Pb is typically about 10% too narrow."], "caution": "Some of these results are doubtful; see the notes after them.", "structure": {"cell": {"a": 7.917, "c": 10.379}, "sites": [["Cs", "1a", 0, 0, 0], ["Cs", "2d", "1/3", "2/3", 0.4056], ["Tl", "1b", 0, 0, 0.5], ["Hg", "2d", "1/3", "2/3", 0.8316], ["Br", "2d", "1/3", "2/3", 0.0742], ["Br", "6i", 0.1663, 0.8337, 0.7]], "relaxed_in": "r²SCAN+rVV10", "starting_structure": "a calculated one from the Alexandria database"}, "values": {"refractive_index_at_long_wavelengths": 1.93, "electronic_permittivity": 3.73, "refractive_index_at_589_nm": 2.06, "refractive_index_at_589_nm_by_polarisation": {"across c": 2.02, "along c": 2.14}, "birefringence_at_long_wavelengths": 0.114, "birefringence_at_589_nm": 0.117, "abbe_number": null, "onset_of_direct_absorption_at_1_per_μm_eV": 3.05, "onset_above_band_gap_eV": 0.55, "onset_of_direct_absorption_at_10_per_μm_eV": 3.07, "direct_absorption_at_589_nm_per_μm": 0, "efficiency_of_an_ideal_solar_cell_0.5_μm_thick_by_direct_absorption_percent": 3.2}, "ground_state": {"method": "r²SCAN+rVV10", "program": "dft", "energy_above_hull_meV_per_atom": 55, "magnetic_order": "none"}, "notes_on_the_results": {"notes": ["Every transition is moved up by 0.54 eV, which makes the least direct gap 3.05 eV, as in HSE06. The band gap in HSE06 is 2.50 eV, and without phonons nothing is absorbed between the two.", "The transition across r²SCAN+rVV10's least direct gap, at M, is allowed: its Kane energy 2|p|²/m is 1.73 eV, as a mean over polarisations (2.3 across c and 0.63 along c).", "Up to 10 eV, the mean ε₂, smoothed by 0.1 eV, has peaks of 4.2 at 3.3 eV, 2.2 at 4.4 eV, 2.3 at 5.4 eV and 3.6 at 8.1 eV.", "The mean index rises by 0.1465 from 656 to 486 nm, for an Abbe number of 7.2, which doesn't count, since with phonons the crystal would absorb some of that light across its indirect gap.", "Sunlight (AM1.5G) offers 6.2 mA/cm² above the band gap of 2.50 eV, of which a film 500 nm thick on a mirror, with no reflection at its front, absorbs 1.6 by direct transitions. With only the radiative loss of a perfect absorber with that gap, a film's efficiency would be 3.2%. With so indirect a gap a real film also absorbs with a phonon's help, as silicon does, and could be far more efficient.", "Spin–orbit coupling, which is left out, narrows the least direct gap by 0.07 eV, and may move the onsets by as much."]}, "run_times": {"this_property": ["HSE06 single point with band energies (14 atoms, 18 k-points, bands at 2 k-points): 47 s on 16 vCPUs (Intel Xeon).", "r²SCAN+rVV10 single point with independent-particle optics (14 atoms, 36 k-points, 162 bands, k·p interpolation between the k-points): 1.8 min on 4 vCPUs (Intel Xeon).", "r²SCAN+rVV10 single point with independent-particle optics (14 atoms, 36 k-points, 1 k-point for the optics, 37 empty bands): 74 s on 4 vCPUs (Intel Xeon).", "Together these used 25 vCPU-minutes."]}}